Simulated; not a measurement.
{"formula": "TlPdPaS3", "space_group": "Cmcm", "property": "orbital make-up of the electronic states", "method": {"name": "r²SCAN+rVV10, with Löwdin's projections of the states", "program": "our DFT code", "known_error": "In our tests on 61 crystals, our DFT code and VASP agreed within 0.05 eV on a centre and 1 point on a share nine times in ten, but another choice of orbitals often changes a share by 10 to 60% of itself, and typically moves a centre by 0.1 eV, or by 0.3 for an early metal's d and 0.7 for a metal's p."}, "notes": ["Our DFT code projects the states on free atoms' orbitals, made orthogonal by Löwdin's method, and our own script averages over energy, so counts and shares are approximate.", "A shell's centre is the mean energy of the middle 80% of its filled states, over all its element's atoms, and its marks are the means around their 10% and 90% points. Its count includes its share of the bonds, so a formally empty shell has one too.", "Energies are from the valence-band top, and states are counted down to −12 eV, or −17 for Tl 6s, Tl 6p, Pa 6d and S 3p. A shell may have gaps between its marks, so its centre is a mean and needn't be a level. Weight in a distant band can pull a mark far out, and the centre too.", "In reality the 5f states of Pa are much changed by spin–orbit coupling and by correlation, which are left out, so their figures are only a rough guide.", "The shares of the highest filled and the lowest empty state are means over any states that are degenerate with them. Those within 0.3 eV can differ, since a flatter band nearby can outweigh that state.", "The rest of the states lies in shells that aren't named, such as most elements' outer s, or in no orbital, as between the atoms. Most metals' empty p shells aren't projected on, so their neighbours' counts and shares take in part of that weight.", "The d shell of Pa is wide enough to take in part of the neighbours' states, so its weight in the filled states can be too high.", "These states are calculated without spin–orbit coupling, which would split Tl 6p.", "The remaining notes are on the crystal's structure and ground state.", "Few compounds of Pa have been made, so a missing competing phase is likelier than usual.", "Without spin–orbit coupling, a narrow gap in r²SCAN+rVV10 of a compound of Sb, Te, Hg or Tl can be too wide as well as too narrow.", "With spin–orbit coupling a gap in r²SCAN+rVV10 is usually too narrow, so it needn't be nearer the real one than the gap without."], "values": {"filled_shells": {"Tl 6s": {"electrons_per_atom": 1.9, "centre_eV": -4.8, "lower_mark_eV": -6.6, "upper_mark_eV": -1.9}, "Tl 6p": {"electrons_per_atom": 0.9, "centre_eV": null, "lower_mark_eV": null, "upper_mark_eV": -0.8}, "Pd 4d": {"electrons_per_atom": 9.1, "centre_eV": -2.52, "lower_mark_eV": -4.6, "upper_mark_eV": -0.7}, "Pa 6d": {"electrons_per_atom": 2.8, "centre_eV": null, "lower_mark_eV": null, "upper_mark_eV": -1.6}, "Pa 5f": {"electrons_per_atom": 1.7, "centre_eV": -1.9, "lower_mark_eV": -4.2, "upper_mark_eV": -0.4}, "S 3p": {"electrons_per_atom": 4.3, "centre_eV": -3.54, "lower_mark_eV": -5.3, "upper_mark_eV": -1.3}}, "shares_within_0.3_eV_of_the_valence_band_top_percent": {"Pd 4d": 40, "S 3p": 30, "Pa 5f": 19, "Tl 6s": 5, "Pa 6d": 3, "Tl 6p": 1, "the rest": 2}, "shares_within_0.3_eV_of_the_conduction_band_bottom_percent": {"Pa 5f": 89, "Pa 6d": 4, "Tl 6p": 3, "S 3p": 2, "Pd 4d": 2, "the rest": 2}, "shares_of_the_highest_filled_state_percent": {"Pa 5f": 34, "Pd 4d": 33, "S 3p": 21, "Tl 6s": 10, "the rest": 1}, "shares_of_the_lowest_empty_state_percent": {"Pa 5f": 88, "Tl 6p": 8, "Pd 4d": 2, "S 3p": 1, "the rest": 2}}, "structure": {"cell": {"a": 3.99, "b": 13.522, "c": 10.253}, "sites": [["Tl", "4c", 0, 0.2521, 0.25], ["Pd", "4c", 0, 0.5555, 0.25], ["Pa", "4a", 0, 0, 0], ["S", "4c", 0, 0.9444, 0.25], ["S", "8f", 0, 0.37, 0.536]], "relaxed_in": "r²SCAN+rVV10", "starting_structure": "a calculated one from the Alexandria database"}, "ground_state": {"method": "r²SCAN+rVV10", "program": "our DFT code", "energy_above_hull_meV_per_atom": 0, "magnetic_order": "none"}, "notes_on_the_results": {"notes": ["Part of Tl 6p lies far down, among the s bands, which pull its lower mark down to −12.8 eV, and can pull its centre too, which comes out at −4.57 eV, so neither is given as a value.", "Part of Pa 6d lies far down, among the s bands, which pull its lower mark down to −13.3 eV, and can pull its centre too, which comes out at −5.15 eV, so neither is given as a value."]}, "run_times": {"this_property": ["Our DFT code, r²SCAN+rVV10 single point with density of states (12 atoms, 192 k-points, 1,350-point k-mesh for the density of states): 77 s on 16 vCPUs (Intel Xeon)."]}}